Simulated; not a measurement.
{"formula": "In4Bi5", "space_group": "C2/m", "property": "electric field gradients and quadrupole couplings", "method": {"name": "r²SCAN+rVV10", "program": "dft", "known_error": "In our tests on 74 crystals, 83 quadrupole couplings of various elements lay typically 10% from the measured ones, and within 25% four times in five, though small ones can be far off."}, "notes": ["The gradients are for atoms at rest. Vzz is the tensor's principal value of largest size. A coupling is the size of eQVzz/h, for the isotope's tabulated quadrupole moment Q (Stone, IAEA, INDC(NDS)-0833, 2021, and for Bi arXiv:2503.19488). A site's number counts its element's sites in the structure's order. The gradients are calculated with harder PAW data than usual, which can change the gradients at elements other than Bi by about a tenth.", "Spin–orbit coupling is left out, which can move the gradients at and beside In and Bi. In our tests it moved some heavy elements' by next to nothing, and Bi's in Bi₂Se₃ by over half."], "caution": "Some of these results are doubtful; see the notes after them.", "values": {"sites": {"In1": {"Vzz_1e21_V_per_m2": -3.36, "asymmetry": 0.47, "isotope": "115In", "quadrupole_coupling_size_MHz": 62.8, "highest_NQR_line_MHz": 10.3}, "In2": {"Vzz_1e21_V_per_m2": 3.11, "asymmetry": 0.6, "isotope": "115In", "quadrupole_coupling_size_MHz": 58.1, "highest_NQR_line_MHz": 9.4}, "Bi1": {"Vzz_1e21_V_per_m2": -43.5, "asymmetry": 0.08, "Vzz_axis": "along c (towards a neighbouring In)", "isotope": "209Bi", "quadrupole_coupling_size_MHz": 444, "highest_NQR_line_MHz": 74.0}, "Bi2": {"Vzz_1e21_V_per_m2": 12.4, "asymmetry": 0.28, "Vzz_axis": "along a", "isotope": "209Bi", "quadrupole_coupling_size_MHz": 127, "highest_NQR_line_MHz": 21.0}, "Bi3": {"Vzz_1e21_V_per_m2": 15.0, "asymmetry": 0.94, "Vzz_axis": "at 22° to its shortest bond (to In)", "isotope": "209Bi", "quadrupole_coupling_size_MHz": 153, "highest_NQR_line_MHz": 23.5}}}, "structure": {"cell": {"a": 14.263, "b": 4.546, "c": 9.384, "beta": 114.4}, "sites": [["In", "4i", 0.0045, 0, 0.6689], ["In", "4i", 0.3417, 0, 0.2289], ["Bi", "2a", 0, 0, 0], ["Bi", "4i", 0.3406, 0, 0.5575], ["Bi", "4i", 0.323, 0, 0.8856]], "relaxed_in": "r²SCAN+rVV10", "starting_structure": "a calculated one from the Alexandria database"}, "ground_state": {"method": "r²SCAN+rVV10", "program": "dft", "energy_above_hull_meV_per_atom": 82, "magnetic_order": "none"}, "notes_on_the_results": {"notes": ["At Bi2, a coarser mesh of k-points changes the gradient by 6%.", "By Löwdin's projections, Bi1's p orbital along the axis of Vzz holds 1.12 electrons, and the two across it 0.97 each on average; Bi2's p orbital along the axis of Vzz holds 1.00 electrons, and the two across it 1.05 each on average; Bi3's p orbital along the axis of Vzz holds 1.00 electrons, and the two across it 1.06 each on average. These counts move charge from anions to cations, so they compare only between sites with like neighbours, and to about 0.03 electron. In our tests an imbalance of under 0.2 electron followed the gradient poorly.", "At In1 and In2, a coarser mesh of k-points may change the gradient by up to a quarter, or by 0.04 × 10²¹ V/m² where it is small.", "Where the asymmetry is near 1, Vzz's sign and axis say little.", "The remaining notes are on the crystal's structure and ground state.", "The crystal's relaxation moved far from the starting structure.", "Started from a learned potential's guess instead, DFT relaxes the crystal into another form, with space group C2/m and 30.84 Å³ per atom, which is 23 meV per atom lower, and which the energy above the hull doesn't count."]}, "run_times": {"this_property": ["r²SCAN+rVV10 single point with electric field gradients, 2 runs (9 atoms, 800 eV cutoff): 75 s (756 k-points) and 1.7 min (1,620 k-points) on 16 vCPUs (AMD EPYC).", "r²SCAN+rVV10 single point (9 atoms, 392 k-points): 19 s on 16 vCPUs (AMD EPYC).", "Together these used 53 vCPU-minutes."]}}